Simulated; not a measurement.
{"formula": "Sr2Ag2Sn3", "space_group": "Cmcm", "property": "electric field gradients and quadrupole couplings", "method": {"name": "r²SCAN", "program": "dft", "known_error": "In our tests on 74 crystals, 83 quadrupole couplings of various elements lay typically 10% from the measured ones, and within 25% four times in five, though small ones can be far off."}, "notes": ["The gradients are for atoms at rest. Vzz is the tensor's principal value of largest size. A coupling is the size of eQVzz/h, for the isotope's tabulated quadrupole moment Q (Stone, IAEA, INDC(NDS)-0833, 2021). A site's number counts its element's sites in the structure's order.", "Spin–orbit coupling is left out, which can move the gradients at and beside Sn. In our tests it moved some heavy elements' by next to nothing, and Bi's in Bi₂Se₃ by over half."], "caution": "Some of these results are doubtful; see the notes after them.", "values": {"sites": {"Sr1": {"Vzz_1e21_V_per_m2": -1.67, "asymmetry": 0.19, "Vzz_axis": "along c", "isotope": "87Sr", "quadrupole_coupling_size_MHz": 12.3, "highest_NQR_line_MHz": 2.05}, "Sr2": {"Vzz_1e21_V_per_m2": 2.63, "asymmetry": 0.37, "Vzz_axis": "along c", "isotope": "87Sr", "quadrupole_coupling_size_MHz": 19.4, "highest_NQR_line_MHz": 3.19}, "Ag": {"Vzz_1e21_V_per_m2": -2.71, "asymmetry": 0.37}, "Sn1": {"Vzz_1e21_V_per_m2": 10.1, "asymmetry": 0.66}, "Sn2": {"Vzz_1e21_V_per_m2": -5.68, "asymmetry": 0.87}}}, "structure": {"cell": {"a": 4.856, "b": 20.894, "c": 7.629}, "sites": [["Sr", "4c", 0, 0.0558, 0.25], ["Sr", "4c", 0, 0.8388, 0.25], ["Ag", "8f", 0, 0.3094, 0.5608], ["Sn", "4c", 0, 0.2244, 0.25], ["Sn", "8f", 0, 0.4366, 0.0655]], "relaxed_in": "r²SCAN", "starting_structure": "a calculated one from the Alexandria database"}, "ground_state": {"method": "r²SCAN", "program": "dft", "energy_above_hull_meV_per_atom": 9, "magnetic_order": "none"}, "notes_on_the_results": {"notes": ["At Ag, Sn1 and Sn2, a coarser mesh of k-points may change the gradient by up to a quarter, or by 0.04 × 10²¹ V/m² where it is small.", "Where the asymmetry is near 1, Vzz's sign and axis say little."]}, "run_times": {"this_property": ["r²SCAN single point with electric field gradients, 2 runs (14 atoms): 14 s (240 k-points) and 25 s (560 k-points) on 16 vCPUs (AMD EPYC)."]}}